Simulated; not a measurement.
{"fragment": "CH3O", "formula": "CH3O", "covered_by": "O*, 12 in the cell, or 10.7 a nm²", "face": "Mo(110)", "about": "Part of a network of reactions for the thermal atomic layer deposition of Mo on itself. The slab was cut from the crystal at rev-vdW-DF2's lattice (a = 3.149 Å), and is 6.7 Å thick, with its lowest 50% of atoms held. In rev-vdW-DF2's tests of this slab with Cl, CO and an adatom, a finer k-mesh than the energies' moved an energy of adsorption by up to 0.03 eV (1.5%), a wider cell (where the site was the same) by 0.02 eV (0.8%), and more held layers by 0.02 eV (0.9%), where the percentages are of those energies' mean size. ", "method": "Plane-wave PAW DFT in our DFT code. rev-vdW-DF2 made the structures and vibrations, from starts that learned potentials proposed, and r²SCAN+rVV10, optB88-vdW and RPBE are single points on those structures. optB88-vdW is close kin to rev-vdW-DF2, so their agreement shows little. RPBE has no dispersion, so it binds large fragments too weakly, to the slab and to each other. A star marks what is adsorbed. Energies are electronic, with no zero-point energy unless they say so. PET-MAD ran with D3 dispersion. The slab is Mo64, with its lowest 32 atoms held, in a cell of 1.12 nm² by 22.5 Å, with a dipole correction. Its k-mesh is 2×2 shifted for structures and 3×3 for energies, which are extrapolated from a Gaussian smearing of 0.2 eV. Each energy had a search for lower electronic states. rev-vdW-DF2's also tested for a magnet, and the other methods have spin only where it found one. In a bond or a structure the slab's atoms are marked (s) and the layer's (l), and z is from the slab's highest atom under the layer alone. Atoms count as bonded within 1.22 times the sum of their covalent radii plus 0.1 Å, and hollows of different stacking aren't told apart. Wavenumbers are with the slab held still, so by the reduced mass the stretch of a bond to one of its atoms is too low, by up to about half where that atom is much the lighter. The layer is held still too, so the stretch of a heavy atom's bond to one of its light atoms can be several times too low. The layer's copies are spectators, and whatever the equation names is added to them. Every structure has that same count, which stay whole on the slab but are arranged anew, and its energy is taken against the layer alone, as its own search arranged it, which needn't be the lowest way. What is added can squeeze the spectators into the rest of a small cell, which can cost more than on a wide face at this coverage. Only a metal atom that is added, bare or in a complex, may bond to spectators, and not if one of its ligands is their like. Any other bond to one counts as another species, and so as another step. Whether such a layer would form, or last at a process's temperature, isn't tested here.", "the_layer_alone_in_rev-vdW-DF2": {"copies_by_their_bonds": {"O to 3 Mo": 11, "O to 4 Mo": 1}}, "known_errors": ["Against 9 binding energies of H, O and small molecules on Ru, Rh and Ir, derived from measurements, the mean absolute error was 0.33 eV (29% of the mean size) in rev-vdW-DF2, 0.49 (43%) in r²SCAN+rVV10, 0.33 (29%) in optB88-vdW and 0.29 (25%) in RPBE. In rev-vdW-DF2, all of them were too strong. RPBE's error is mostly that of NH₃ and two alkanes, which it binds too weakly or not at all. In rev-vdW-DF2, 7 differences between them of over 0.2 eV (0.61 on average) were 25% off, and 100% had the right sign. So rev-vdW-DF2 missed our pass mark (0.2 eV and 25%, with differences under 50% off and 85% right in sign). Trends between faces are barely tested. No measured case had a halogen, a precursor or a large ligand, or was on Mo or a compound.", "That check is of clean faces. Among spectators only two values were checked, water's binding among O on Ru and CO's barrier to burning among O on Rh (with 0.44 of a layer, against the measured 0.5), and the mean absolute error was 0.18 eV (20% of the mean size) in rev-vdW-DF2, 0.33 (37%) in r²SCAN+rVV10, 0.18 (21%) in optB88-vdW and 0.27 (30%) in RPBE. These are too few for a pass.", "A lower arrangement may exist. A fragment that is no step's reactant has seldom had such a start.", "Of 161 random states and tops on covered faces, a search twice as long from another seed found one lower by over 0.1 eV for 29 (18%), by 1.12 eV at most, and only a higher one for 25. It found one for 1 of the 2 that had none.", "In 14 random cases with no spin in the narrower cells, VASP's r²SCAN+rVV10 gave the saddles' heights over their two ends within 0.008 eV of this program's on average (1.0% of their mean size), and 0.04 eV at worst."], "search": "The learned potential PET-MAD relaxed 72 starts, and then 48 changes to the lowest. Some were set aside, as it broke up (3 starts); it bonded to a spectator (2 starts). Another learned potential relaxed the lowest again. DFT relaxed 5 of the proposed structures.", "reaction": "CH4(g) + H2O(g) → CH3O* + 1.5 H2(g)", "its_energy_eV": {"covered": {"rev-vdW-DF2": -0.67, "r²SCAN+rVV10": -0.74, "optB88-vdW": -0.78, "RPBE": 0.32, "range": "1.10 eV, 175% of their mean size (0.11 eV without RPBE)", "signs": "differ, but only by RPBE's"}, "clean": {"rev-vdW-DF2": -0.54, "r²SCAN+rVV10": -0.57, "optB88-vdW": -0.63, "RPBE": 0.31}}, "rise_from_the_clean_face_eV": {"rev-vdW-DF2": -0.13, "r²SCAN+rVV10": -0.18, "optB88-vdW": -0.14, "RPBE": 0.02, "range": "0.20 eV, 170% of their mean size (0.05 eV without RPBE)", "signs": "too near zero to tell"}, "in_rev-vdW-DF2": {"bonded": "O to 3 Mo", "bonded_on_the_clean_face": "O to 3 Mo", "bonds_to_the_slab_Å": {"O5–Mo(s)": [2.09, 2.19, 2.21]}, "own_bonds_Å": {"C1–H2": 1.1, "C1–H3": 1.1, "C1–H4": 1.1, "C1–O5": 1.45}, "bader_charge_e": -0.47, "bader_charges_e": {"C1": 0.42, "H2": 0.07, "H3": 0.06, "H4": 0.07, "O5": -1.09}, "work_function_eV": {"the_layer_alone": 6.02, "with_it": 5.46}, "wavenumbers_cm-1": "116 126 140 335 354 437 944 1134 1136 1405 1423 1429 2957 3050 3056", "to_the_nearest_spectators_Å": ["O5–O(l) 2.73", "O5–O(l) 2.79", "O5–O(l) 2.81"], "structure_Å": "C1 0.00 0.00 2.73; H2 -0.95 -0.43 3.05; H3 0.84 -0.61 3.06; H4 0.10 1.04 3.07; O5 0.01 0.01 1.27; Mo(s) -0.36 -1.69 -0.09; Mo(s) -1.30 0.96 -0.05; Mo(s) 1.51 0.84 -0.09; O(l) -0.89 2.58 1.10; O(l) 0.99 -2.60 1.11; O(l) -2.79 0.09 1.08"}, "run_times": ["a search for a fragment's layers with the learned potential PET-MAD (89 atoms): 1,288 s on 16 vCPUs (AMD EPYC).", "anneals by molecular dynamics, and relaxations with a learned potential, and not DFT (76 atoms): 125 s on one shared H100.", "relaxations with a learned potential, and not DFT, 2 runs (76 to 81 atoms): 2 s each on one shared H100.", "rev-vdW-DF2 relaxation of a slab in our DFT code, 10 runs (76 to 81 atoms): 40 to 295 s each on 16 vCPUs (AMD EPYC, Intel Xeon).", "rev-vdW-DF2 single point on a slab in our DFT code, with a search for lower electronic states, 5 runs (76 to 81 atoms): 17 to 835 s each on 16 vCPUs (AMD EPYC, Intel Xeon).", "a search for a fragment's poses with the learned potential PET-MAD (69 atoms): 102 s on 16 vCPUs (AMD EPYC).", "a search for a fragment's poses among spectators with the learned potential PET-MAD (81 atoms): 399 s on 16 vCPUs (Intel Xeon).", "r²SCAN+rVV10 single point on a slab in our DFT code, with a search for lower electronic states, 3 runs (76 to 81 atoms): 117 to 362 s each on 16 vCPUs (AMD EPYC, Intel Xeon).", "optB88-vdW single point on a slab in our DFT code, with a search for lower electronic states, 3 runs (76 to 81 atoms): 35 to 124 s each on 16 vCPUs (AMD EPYC, Intel Xeon).", "RPBE single point on a slab in our DFT code, with a search for lower electronic states, 3 runs (76 to 81 atoms): 31 to 152 s each on 16 vCPUs (AMD EPYC, Intel Xeon).", "rev-vdW-DF2 force constants of an adsorbate by finite differences in our DFT code (81 atoms): 625 s on 16 vCPUs (AMD EPYC)."]}